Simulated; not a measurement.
{"formula": "LiF", "space_group": "Fm-3m", "property": "the elastic constants, and the bulk, shear and Young's moduli", "method": {"name": "small strains, starting from the crystal as relaxed in r²SCAN+D3", "program": "our DFT code", "run_in": "r²SCAN+D3", "as_run": ["Our DFT code strained the relaxed crystal, in r²SCAN+D3."], "in_general": "The cell is strained slightly along each independent direction, its atoms are relaxed, and the elastic constants are read from the stresses, in the ground state's own method and magnetic order. The moduli are Hill's means for a dense polycrystal at 0 K. They say how a perfect crystal gives at first, and nothing of when it yields or breaks. Our DFT code, VASP or ABINIT gives the forces and stresses, and our own scripts fit the constants to them. Outside our DFT code they also relax the atoms, and they correct VASP's stress for its cutoff."}, "notes": ["Our DFT code strained the relaxed crystal, in r²SCAN+D3."], "structure": {"cell": {"a": 3.959}, "sites": [["Li", "4a", 0, 0, 0], ["F", "4b", 0.5, 0.5, 0.5]], "relaxed_in": "r²SCAN+D3", "starting_structure": "a measured one from the Crystallography Open Database"}, "values": {"bulk_modulus_in_GPa": 82, "shear_modulus_in_GPa": 62, "Young's_modulus_in_GPa": 149}, "notes_on_the_results": {"notes": ["Elastic constants in GPa (atoms relaxed under strains of about 1%): C₁₁ = 152, C₁₂ = 46.6, C₄₄ = 69.4.", "A polycrystal, by Hill's mean: bulk modulus 81.8 GPa, shear modulus 62.2 GPa, Young's modulus 149 GPa, Poisson's ratio 0.20."]}, "run_times": {"this_calculation": ["Our DFT code, r²SCAN+D3 relaxation in a fixed cell for the elastic constants, 2 runs (2 atoms, 11×11×11 k-mesh, 1 step): 6 to 7 s each on 4 vCPUs (Intel Xeon)."]}}